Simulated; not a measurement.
{"formula": "InTaO4", "space_group": "P2/c", "property": "the elastic constants, and the bulk, shear and Young's moduli, in a hybrid", "method": {"name": "small strains in a hybrid, starting from the crystal as relaxed in r²SCANh", "program": "dft", "run_in": "r²SCANh", "as_run": ["The DFT code strained the relaxed crystal in r²SCANh. Its stresses are corrected for a coarse k-mesh by runs of r²SCAN."], "in_general": "The crystal is strained slightly along each independent direction, in the hybrid that relaxed it and its own magnetic order. Each cell's atoms are relaxed on a coarse k-mesh, and r²SCAN's change of stress on a fine one corrects for that, except in a magnetic or correlated insulator, or where a strain nearly closes r²SCAN's gap. The moduli are Hill's means at 0 K. The DFT code relaxes the crystal and each strained cell's atoms, and gives the stresses. Our own scripts combine them and fit the constants."}, "notes": ["The DFT code strained the relaxed crystal in r²SCANh. Its stresses are corrected for a coarse k-mesh by runs of r²SCAN."], "structure": {"cell": {"a": 4.831, "b": 5.782, "c": 5.155, "beta": 91.32}, "sites": [["In", "2e", 0, 0.1769, 0.25], ["Ta", "2f", 0.5, 0.6733, 0.25], ["O", "4g", 0.2401, 0.1203, 0.5992], ["O", "4g", 0.2856, 0.3967, 0.0635]], "relaxed_in": "r²SCANh", "starting_structure": "a measured one from the Crystallography Open Database"}, "values": {"bulk_modulus_in_GPa": 197, "shear_modulus_in_GPa": 79, "Young's_modulus_in_GPa": 209}, "notes_on_the_results": {"notes": ["Elastic constants in GPa (atoms relaxed under strains of about 1%, x along a and y in the plane of a and b): C₁₁ = 284, C₁₂ = 163, C₁₃ = 163, C₂₂ = 274, C₂₃ = 122, C₃₃ = 325, C₄₄ = 82.3, C₅₅ = 101, C₆₆ = 78.3, C₁₅ = 3.9, C₂₅ = −7.4, C₃₅ = 21.0, C₄₆ = −11.0.", "A polycrystal, by Hill's mean: bulk modulus 197 GPa, shear modulus 79.0 GPa, Young's modulus 209 GPa, Poisson's ratio 0.32.", "Held at the hybrid's lattice and not its own, and with its atoms relaxed, r²SCAN gives a bulk modulus of 196 GPa and a shear modulus of 76.9 GPa."]}, "run_times": {"this_calculation": ["r²SCAN relaxation in a fixed cell for the elastic constants, 9 runs (12 atoms, 150 k-points): from 9 s to 18 s (both of those: 5 steps) on 16 vCPUs, summing to 1.9 min.", "r²SCANh relaxation in a fixed cell for the elastic constants, 8 runs (12 atoms, 24 k-points): from 9 s to 14 s (both of those: 4 steps) on 16 vCPUs, summing to 97 s.", "r²SCAN single point for the elastic constants, 16 runs (12 atoms): from 4 s (24 k-points) to 13 s (150 k-points) on 4 vCPUs, summing to 2.0 min.", "Together these used 65 vCPU-minutes."]}}